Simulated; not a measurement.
{"property": "segregation of a dopant, solute or vacancy to a planar fault", "host": "Pt", "host_structure": "fcc", "fault": "intrinsic stacking fault on (1 1 1)", "guest": "Ti on a site of Pt", "series": ["Guests on sites of Pt at the intrinsic stacking fault on (1 1 1) in fcc Pt"], "definition": "A segregation energy is that of the cell with the guest at a site, less that with it at the reference, 12.6 Å from the fault's middle. A negative one means that the fault binds the guest.", "method": "r²SCAN, with plane waves and PAW, in a fixed periodic cell of 132 sites, in which the faults lie 25 Å apart and the guest 9.7 Å from its images. The learned potential PET-MAD, which knows no charge, relaxed 15 starts, with the guest or its neighbours pushed off each site. r²SCAN relaxed every atom, from each ideal site, keeping each start's symmetry. The plane waves faded out smoothly about a cutoff of 570 eV, with Gaussian smearing of 0.2 eV, and energies are taken to zero width. It was relaxed on 4×4×1 k-points, and its energy is on 7×7×2. The DFT code's search for lower electronic states ran on each final structure, on the coarser mesh, and included magnetic ones. PBEsol and RPBE repeated the main sites as single points on r²SCAN's structures, at 330 and 330 eV. The structures were scaled by 0.994 for PBEsol and 1.013 for RPBE, which brings the pure host to that functional's own volume. There is no spin–orbit coupling, and no vibration or temperature. Neighbours are listed out to 3.40 Å, or to 1.22 times the nearest one's distance if that is more.", "known_errors": "No segregation energy has been checked directly. The changes that they imply in an intrinsic fault's energy missed their check against four measured alloys of Cu and Ag, with 5 to 10% of solute: all fell, as measured, but the median error was 75% (8 mJ/m²), and the three of Cu fell too far. Wider or longer cells, or denser k-meshes, moved the energies of ten substitutional solutes in nonmagnetic elemental metals by 0.005 eV (5%) on average, and at most by 0.02. Larger cells weren't tried in compounds. A search with three times the starts and no symmetry changed one of 13 cases drawn at random, none of them an interstitial, by over 0.01 eV. That was Ni in TiN, by 0.06, which can leave its site in several directions. A metal's expansion is an estimate, corrected by the finer mesh's stress and a guessed stiffness, and can differ by 0.05 Å from its relaxed structure's.", "segregation_energy_on_the_site_nearest_the_fault's_middle_eV": {"r2SCAN": -0.009, "PBEsol": -0.031, "RPBE": -0.021}, "agreement": "A method is within 0.01 of zero, so the sign is unsure. They span 0.022, or 108% of their mean size.", "lowest_site_near_the_fault": {"height_ang": -3.46, "segregation_energy_eV": {"r2SCAN": -0.058, "PBEsol": -0.062, "RPBE": -0.056}}, "sites": [{"height_ang": -1.17, "segregation_energy_eV": {"r2SCAN": -0.009, "PBEsol": -0.031, "RPBE": -0.021}, "r2SCAN": {"without_the_guest": {"stacking": "hexagonal", "neighbours_ang": "6 Pt at 2.787, 3 Pt at 2.806, 3 Pt at 2.832", "bader_charge_e": -0.01}, "neighbours_ang": "6 Pt at 2.747, 6 Pt at 2.758", "move_off_the_site_ang": 0.04, "bader_charge_e": 1.71, "segregation_on_the_coarser_mesh_eV": 0.015}}, {"height_ang": -3.46, "segregation_energy_eV": {"r2SCAN": -0.058, "PBEsol": -0.062, "RPBE": -0.056}, "r2SCAN": {"without_the_guest": {"stacking": "cubic", "neighbours_ang": "3 Pt at 2.781, 6 Pt at 2.787, 3 Pt at 2.806", "bader_charge_e": 0.01}, "neighbours_ang": "3 Pt at 2.734, 6 Pt at 2.743, 3 Pt at 2.758", "move_off_the_site_ang": 0.06, "bader_charge_e": 1.71, "segregation_on_the_coarser_mesh_eV": -0.065}}, {"height_ang": -5.73, "segregation_energy_eV": {"r2SCAN": -0.04}, "r2SCAN": {"without_the_guest": {"stacking": "cubic", "neighbours_ang": "6 Pt at 2.783, 6 Pt at 2.787", "bader_charge_e": 0.0}, "neighbours_ang": "3 Pt at 2.722, 3 Pt at 2.738, 6 Pt at 2.743", "move_off_the_site_ang": 0.01, "bader_charge_e": 1.71, "segregation_on_the_coarser_mesh_eV": -0.069}}, {"height_ang": -10.28, "segregation_energy_eV": {"r2SCAN": 0.006}, "r2SCAN": {"without_the_guest": {"stacking": "cubic", "neighbours_ang": "12 Pt at 2.787", "bader_charge_e": 0.0}, "neighbours_ang": "6 Pt at 2.733, 6 Pt at 2.744", "move_off_the_site_ang": 0.0, "bader_charge_e": 1.71, "segregation_on_the_coarser_mesh_eV": 0.002}}, {"height_ang": -12.56, "role": "the reference", "stands_at_eV": 0.0, "r2SCAN": {"without_the_guest": {"stacking": "cubic", "neighbours_ang": "12 Pt at 2.787", "bader_charge_e": 0.0}, "neighbours_ang": "6 Pt at 2.734, 6 Pt at 2.744", "move_off_the_site_ang": 0.0, "bader_charge_e": 1.71}}], "change_in_the_fault's_energy_for_each_percent_of_those_sites_mJ_per_m2": {"about": "It's an estimate for dilute guests spread at random, with no segregation. One part sums the energies on the 6 atomic planes of Pt nearest the fault, and is uncertain by about 0.9, from the reference alone. The other is from the fault's own stress, as each per cent changes the lattice by −0.019%, taken as alike along all axes.", "r2SCAN": -5.8, "its_parts": {"from_the_sites": -5.1, "from_the_lattice": -0.8}}, "relaxation_volume_at_the_reference_from_the_cell's_pressure_r2SCAN_ang3": -0.9, "clean_fault_r2SCAN": {"energy_mJ_per_m2": 336, "expansion_along_the_normal_ang": 0.08, "volume_for_each_site_ang3": 15.36}, "perfect_crystal_r2SCAN": {"space_group": "Fm-3m (225)", "unstrained_cell_to_which_the_indices_refer": {"a_ang": 3.942, "b_ang": 3.942, "c_ang": 3.942, "alpha": 90.0, "beta": 90.0, "gamma": 90.0}, "bulk_modulus_at_fixed_shape_and_sites_GPa": 271}, "structures_r2SCAN": {"about": "The atoms are those nearest the guest, in Å from it, with z along the fault's normal.", "cell_ang": [[8.361, -4.827, 0.0], [0.0, 9.655, 0.0], [0.0, 0.0, 25.116]], "at_a_height_of_-1.17_ang": ["Ti 0.000 0.000 0.000", "Pt 1.365 2.383 -0.034", "Pt 2.747 -0.010 -0.034", "Pt -1.382 -2.374 -0.034", "Pt 1.382 -2.374 -0.034", "Pt -2.747 -0.010 -0.034", "Pt -1.365 2.383 -0.034", "Pt 1.393 0.804 2.239", "Pt 0.000 -1.608 2.239", "Pt -1.393 0.804 2.239", "Pt 1.368 0.790 -2.263", "Pt 0.000 -1.579 -2.263", "Pt -1.368 0.790 -2.263", "Pt -2.797 -1.615 2.287", "Pt 2.797 -1.615 2.287", "Pt 0.000 3.230 2.287", "Pt -2.812 -1.624 -2.332", "Pt 2.812 -1.624 -2.332", "Pt 0.000 3.247 -2.332", "Pt 0.000 0.000 4.559", "Pt 4.169 2.407 -0.047", "Pt 0.000 -4.814 -0.047", "Pt -4.169 2.407 -0.047", "Pt 1.398 -4.020 2.279", "Pt -2.782 3.221 2.279", "Pt -1.393 -0.804 -4.561", "Pt 0.000 1.609 -4.561", "Pt 1.393 -0.804 -4.561", "Pt 2.763 3.210 -2.338", "Pt 4.161 0.788 -2.338"], "at_the_reference": ["Ti 0.000 0.000 0.000", "Pt 1.369 0.791 -2.230", "Pt -1.369 -0.791 2.230", "Pt 1.369 -0.791 2.230", "Pt 0.000 -1.581 -2.230", "Pt 0.000 1.581 2.230", "Pt -1.369 0.791 -2.230", "Pt 1.372 2.376 0.000", "Pt 2.744 0.000 0.000", "Pt -1.372 -2.376 0.000", "Pt 1.372 -2.376 0.000", "Pt -2.744 0.000 0.000", "Pt -1.372 2.376 0.000", "Pt 2.811 1.623 2.276", "Pt -2.811 -1.623 -2.276", "Pt 0.000 -3.245 2.276", "Pt 2.811 -1.623 -2.276", "Pt -2.811 1.623 2.276", "Pt 0.000 3.245 -2.276", "Pt 1.395 0.805 4.525", "Pt -1.395 -0.805 -4.525", "Pt 0.000 -1.611 4.525", "Pt 1.395 -0.805 -4.525", "Pt -1.395 0.805 4.525", "Pt 0.000 1.611 -4.525", "Pt -4.162 -0.788 2.268", "Pt 2.764 3.211 -2.268", "Pt -2.764 -3.211 2.268", "Pt 4.162 0.788 -2.268", "Pt -1.399 -3.999 -2.268"]}, "run_times": ["r²SCAN relaxation of the perfect crystal, in the DFT code (1 atoms): 16 s on 8 vCPUs (AMD EPYC).", "r²SCAN relaxation of a fault, with single points of it and of the perfect crystal, in the DFT code (11 atoms): 445 s on 16 vCPUs (AMD EPYC).", "a search of a guest's sites and forms on the learned potential PET-MAD (132 atoms): 66 s on 16 vCPUs (AMD EPYC).", "r²SCAN runs of the wide cell without a guest, in the DFT code, 2 runs (132 atoms): 136 to 540 s each on 16 vCPUs (AMD EPYC, Intel Xeon 6975P-C).", "r²SCAN relaxation and single point of a guest at one site, in the DFT code, 5 runs (132 atoms): 2,020 to 2,656 s each on 16 vCPUs (AMD EPYC 9755, Intel Xeon 6975P-C).", "PBEsol search for the perfect crystal's volume, in the DFT code (1 atoms): 5 s on 8 vCPUs (AMD EPYC).", "PBEsol single points on r²SCAN's structures, in the DFT code, 3 runs (132 atoms): 771 to 822 s each on 16 vCPUs (Intel Xeon, Intel Xeon 6975P-C).", "RPBE search for the perfect crystal's volume, in the DFT code (1 atoms): 5 s on 8 vCPUs (AMD EPYC).", "RPBE single points on r²SCAN's structures, in the DFT code, 3 runs (132 atoms): 305 to 994 s each on 16 vCPUs (AMD EPYC, AMD EPYC 9755)."]}